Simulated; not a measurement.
{"formula": "Ti3GaC", "space_group": "Pmmm", "property": "relaxed structure and formation energy", "method": {"name": "r²SCAN", "program": "dft", "known_error": "On alloys and other crystals with few anions or none in our tests, it missed measured formation enthalpies by 0.05 eV per atom and volumes by 1.5% on average. Its competing phases and elements may have used any of our builds. Put on one zero, their energies agreed within 0.13 meV per atom in nine of ten, but about one magnetic run in fifty ended in another state."}, "notes": ["A learned potential took the relaxation's first steps, and DFT finished it. No distortion of lower symmetry was looked for, except any that an order of spins or orbitals brings, so the crystal may be unstable against one.", "The hull is built from a list of measured and predicted phases of these elements, in the same method. Most of those were relaxed by a learned potential and then loosely by DFT, which in a few left the potential's cell as it was.", "In our tests the cohesive energies of 22 transition metals missed by 0.4 eV per atom on average, and a compound carries its elements' errors in proportion.", "The states at the Fermi level are averaged over about 0.1 eV.", "A label such as Ti1 counts that element's sites, in the structure's order.", "The formation energy is relative to ω-Ti (lower in r²SCAN than its usual form), α-Ga and graphite."], "caution": "Some of these results are doubtful; see the notes after them.", "structure": {"cell": {"a": 3.058, "b": 4.094, "c": 5.736}, "sites": [["Ti", "1a", 0, 0, 0], ["Ti", "2t", 0.5, 0.5, 0.2517], ["Ga", "1c", 0, 0, 0.5], ["C", "1e", 0, 0.5, 0]], "relaxed_in": "r²SCAN", "before_relaxation": {"source": "a calculated one from the Alexandria database", "space_group": "Pmmm", "cell": {"a": 3.051, "b": 4.103, "c": 5.812}, "sites": [["Ti", "1a", 0, 0, 0], ["Ti", "2t", 0.5, 0.5, 0.2491], ["Ga", "1c", 0, 0, 0.5], ["C", "1e", 0, 0.5, 0]]}}, "values": {"formation_energy_eV_per_atom": -0.645, "energy_above_hull_meV_per_atom": 112, "cohesive_energy_eV_per_atom": 5.55, "band_gap_eV": 0.0, "states_at_fermi_level_per_eV_per_atom": 0.54, "unenhanced_sommerfeld_coefficient_mJ_per_K2_per_mol_of_atoms": 1.28, "density_g_per_cm3": 5.21, "volume_Å3_per_atom": 14.36, "magnetic_order": "antiferromagnetic", "kind_of_order_is_decided_in_this_method": true, "net_moment_μB_per_formula_unit": 0.0, "dimensions_of_bonding": 3, "is_polar": false, "nearest_neighbours_Å": {"Ti–C": 2.05, "Ti–Ga": 2.87}, "neighbours": {"Ti1": "2 C at 2.05 Å (180° apart), 2 Ga at 2.87 Å and 10 Ti (8 at 2.93 and 2 at 3.06 Å)", "Ti2": "2 C at 2.10 Å (93° apart), 8 Ti at 2.85 to 3.06 Å and 4 Ga at 2.93 Å", "Ga": "10 Ti (2 at 2.87 and 8 at 2.93 Å) and 2 Ga at 3.06 Å [cuboctahedron]", "C": "6 Ti (2 at 2.05 and 4 at 2.10 Å) [CTi₆ octahedron, angles 87 to 93°]"}, "lowest_mixture_of_other_formulas": [{"formula": "Ti5Ga3", "space_group": "I4/mcm", "share_of_atoms": 0.457, "formation_energy_eV_per_atom": -0.507, "structure_is_from": "the Materials Project"}, {"formula": "Ti3C2", "space_group": "Fddd", "share_of_atoms": 0.429, "formation_energy_eV_per_atom": -0.903, "structure_is_from": "Alexandria"}, {"formula": "Ti2GaC", "space_group": "P6_3/mmc", "share_of_atoms": 0.114, "formation_energy_eV_per_atom": -0.852, "structure_is_from": "the Materials Project"}], "energy_above_that_mixture_meV_per_atom": 71}, "notes_on_the_results": {"notes": ["The crystal lies 112 meV per atom above another structure of this formula, one from OQMD in space group Cmcm. That structure has a formation energy of −0.757 eV per atom and 14.1 Å³ per atom, and is listed with 10 atoms in its primitive cell. On its own mesh of k-points, that structure's gap is zero in r²SCAN.", "Only some starts reach its moments, and DFT often gives such a metal moments that the real one lacks, so this one's may not be real."]}, "run_times": {"relaxation_and_ground_state": ["The learned potential PET-MAD, first guess at the structure, which DFT may not use (5 atoms): 10 s on 4 vCPUs (AMD EPYC).", "r²SCAN single point, 18 runs: from 7 s (5 atoms, 480 k-points, light settings) to 45 s (10 atoms, 240 k-points, spin-polarised, light settings) on 4 vCPUs (Intel Xeon), summing to 5.7 min.", "r²SCAN single point, 2 runs (10 atoms, spin-polarised): 7 s (210 k-points, light settings) and 15 s (576 k-points) on 16 vCPUs (Intel Xeon).", "r²SCAN relaxation, 5 runs: from 8 s to 27 s (both of those: 5 atoms, 540 k-points, spin-polarised, 5 steps) on 16 vCPUs, summing to 75 s.", "r²SCAN single point with band energies (10 atoms, 576 k-points, bands at 251 k-points, spin-polarised): 45 s on 16 vCPUs (Intel Xeon).", "Together these used 61 vCPU-minutes."]}}